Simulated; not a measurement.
{"fragment": "Mo(PF3)6", "formula": "MoP6F18", "face": "Mo(110)", "about": "Part of a network of reactions for the thermal atomic layer deposition of Mo on itself. The slab was cut from the crystal at rev-vdW-DF2's lattice (a = 3.149 Å), and is 6.7 Å thick, with its lowest 50% of atoms held. In rev-vdW-DF2's tests of this slab with Cl, CO and an adatom, a finer k-mesh than the energies' moved an energy of adsorption by up to 0.03 eV (1.5%), a wider cell (where the site was the same) by 0.02 eV (0.8%), and more held layers by 0.02 eV (0.9%), where the percentages are of those energies' mean size. ", "method": "Plane-wave PAW DFT. rev-vdW-DF2 made the structures and vibrations, from starts that learned potentials proposed, and r²SCAN+rVV10, optB88-vdW and RPBE are single points on those structures. optB88-vdW is close kin to rev-vdW-DF2, so their agreement shows little, and RPBE has no dispersion, so it binds large fragments too weakly. A star marks what is adsorbed. Each fragment is alone in its cell on a clean face, where a film that grows is crowded and rough. Energies are electronic, with no zero-point energy unless they say so. The slab is Mo100, with its lowest 50 atoms held, in a cell of 1.75 nm² by 30 Å, with a dipole correction. Its k-mesh is 2×2 shifted for structures and 3×3 for energies, which are extrapolated from a Gaussian smearing of 0.2 eV. Each energy had a search for lower electronic states. rev-vdW-DF2's also tested for a magnet, and the other methods have spin only where it found one. Free molecules and solids were relaxed in rev-vdW-DF2 too, in cells and meshes of their own, and each method has one cutoff for them and the slab. Atoms count as bonded within 1.22 times the sum of their covalent radii plus 0.1 Å, and hollows of different stacking aren't told apart. Wavenumbers are with the slab held still, so by the reduced mass the stretch of a bond to one of its atoms is too low, by up to about half where that atom is much the lighter.", "search": "The learned potential PET-MAD relaxed 112 starts, which were made by bringing the free molecule down onto the face, so a form that lies behind a barrier isn't among them. It then tried 96 changes to the lowest. Another learned potential relaxed 144 more starts. DFT relaxed 4 of the proposed structures. Its metal stayed off the slab. ", "known_errors": ["Against 9 binding energies of H, O and small molecules on Ru, Rh and Ir, derived from measurements, the mean absolute error was 0.33 eV (29% of the mean size) in rev-vdW-DF2, 0.49 (43%) in r²SCAN+rVV10, 0.33 (29%) in optB88-vdW and 0.29 (25%) in RPBE. In rev-vdW-DF2, all of them were too strong. RPBE's error is mostly that of NH₃ and two alkanes, which it binds too weakly or not at all. In rev-vdW-DF2, 7 differences between them of over 0.2 eV (0.61 on average) were 25% off, and 100% had the right sign. So rev-vdW-DF2 missed our pass mark (0.2 eV and 25%, with differences under 50% off and 85% right in sign). Trends between faces are barely tested. No measured case had a halogen, a precursor or a large ligand, or was on Mo or a compound.", "In all 26 whole reactions that were checked against tabulated enthalpies (of metal halides, carbonyls and RuO₄), all four methods put the way from the gaseous precursor to the film too far uphill, by a mean 1.6 to 1.9 eV a molecule (47% to 57% of the mean size). Their spread doesn't show this error, and how it's shared among the steps is unknown.", "A random 75 early fragments were searched again, about three times as hard and from another seed. In rev-vdW-DF2 that found a state over 0.1 eV lower (3% of a mean formation energy) in 6 of them, by at most 0.8 eV. The larger ones among them had had about 50 to 65 starts on PET-MAD, where later ones have 112."], "adsorption_energy_eV": {"reaction": "Mo(PF3)6(g) → Mo(PF3)6*", "rev-vdW-DF2": -0.44, "r²SCAN+rVV10": -0.66, "optB88-vdW": -0.65, "RPBE": 0.37, "range": "1.03 eV, 194% of their mean size (0.22 eV without RPBE)", "signs": "differ, but only by RPBE's"}, "formation_energy_eV": {"reaction": "Mo(solid) + 18 HF(g) + 6 PH3(g) → Mo(PF3)6* + 18 H2(g)", "rev-vdW-DF2": -11.9, "r²SCAN+rVV10": -13.41, "optB88-vdW": -13.05, "RPBE": -7.56, "range": "5.85 eV, 51% of their mean size (1.51 eV without RPBE)", "signs": "agree"}, "desorption": {"about": "Whole, by detailed balance with an ideal gas, assuming that every collision sticks with no barrier, on 15 sites a nm². It may react sooner. The adsorbate's atoms vibrate harmonically on a rigid slab, with imaginary modes and those under 50 cm⁻¹ raised to that, which understates the entropy of what is loosely bound.", "°C": [200, 300, 400], "rev-vdW-DF2_zero_point_change_on_adsorbing_eV": 0.02, "free_energy_of_adsorption_at_10_Pa_eV": {"r²SCAN+rVV10": [0.74, 1.01, 1.29], "optB88-vdW": [0.75, 1.02, 1.3]}, "log10_rate_constant_per_s": {"r²SCAN+rVV10": [11.4, 12.4, 13.1], "optB88-vdW": [11.5, 12.5, 13.2], "range": [0.1, 0.1, 0.1]}, "unbound_at_this_structure_or_too_weakly_bound_for_a_rate_in": ["rev-vdW-DF2", "RPBE"]}, "in_rev-vdW-DF2": {"bonded": "no bond to the slab", "bonds_to_the_slab_Å": "none, and the nearest contact is 3.27 Å", "own_bonds_Å": {"Mo1–P3": 2.37, "F2–P3": 1.58, "P3–F4": 1.58, "P3–F5": 1.58, "Mo1–P7": 2.37, "F6–P7": 1.58, "P7–F8": 1.58, "P7–F9": 1.58, "Mo1–P11": 2.37, "F10–P11": 1.57, "P11–F12": 1.58, "P11–F13": 1.58, "Mo1–P15": 2.37, "F14–P15": 1.58, "P15–F16": 1.58, "P15–F17": 1.58, "Mo1–P19": 2.38, "F18–P19": 1.58, "P19–F20": 1.58, "P19–F21": 1.58, "Mo1–P23": 2.36, "F22–P23": 1.58, "P23–F24": 1.57, "P23–F25": 1.58}, "bader_charge_e": -0.16, "bader_charges_e": {"Mo1": 0.62, "F2": -0.79, "P3": 2.25, "F4": -0.82, "F5": -0.81, "F6": -0.81, "P7": 2.25, "F8": -0.81, "F9": -0.79, "F10": -0.79, "P11": 2.26, "F12": -0.79, "F13": -0.79, "F14": -0.79, "P15": 2.26, "F16": -0.79, "F17": -0.79, "F18": -0.79, "P19": 2.26, "F20": -0.8, "F21": -0.82, "F22": -0.79, "P23": 2.26, "F24": -0.79, "F25": -0.79}, "work_function_eV": {"clean": 4.84, "with_it": 4.68}, "largest_move_of_a_slab_atom_Å": 0.02, "wavenumbers_cm-1": "6i 4 14 15 18 18 20 27 30 37 39 43 55 57 59 72 83 84 86 88 91 168 169 170 191 193 195 197 198 199 203 203 206 209 213 215 314 315 316 340 341 346 355 356 358 359 361 364 404 404 405 465 465 476 479 480 506 781 783 793 801 802 805 809 813 818 822 824 837 839 840 852 854 861 909", "poses_and_their_eV_above_it_on_the_structures_mesh": [["no bond to the slab", 0.0], ["no bond to the slab", 0.02]], "structure_Å": "Mo1 0.00 0.00 5.71; F2 2.76 -1.91 5.11; P3 1.56 -1.19 4.37; F4 2.42 -0.44 3.28; F5 1.10 -2.42 3.49; F6 -0.91 2.42 3.39; P7 0.20 1.99 4.44; F8 1.47 2.25 3.53; F9 0.24 3.35 5.25; F10 -1.09 2.16 8.17; P11 -1.56 1.15 7.06; F12 -2.62 2.09 6.36; F13 -2.57 0.32 7.95; F14 -0.23 -1.61 8.70; P15 -0.20 -1.87 7.14; F16 0.89 -3.01 7.13; F17 -1.48 -2.79 7.06; F18 -3.21 -1.05 5.23; P19 -1.85 -0.81 4.46; F20 -1.77 -2.22 3.75; F21 -2.44 0.01 3.25; F22 3.19 1.09 6.18; P23 1.86 0.75 6.96; F24 1.77 2.07 7.82; F25 2.49 -0.19 8.06"}, "run_times": ["a search for a fragment's poses with the learned potential PET-MAD (125 atoms): 867 s on 16 vCPUs (AMD EPYC).", "relaxations with a learned potential, and not DFT (125 atoms): 26 s on one shared H100.", "rev-vdW-DF2 relaxation of a slab, 5 runs (100 to 125 atoms): 112 to 868 s each on 16 vCPUs (AMD EPYC).", "a run of the DFT code that needed more memory, 2 runs (100 to 125 atoms): 297 to 316 s each on 16 vCPUs (AMD EPYC).", "rev-vdW-DF2 single point on a slab, with a search for lower electronic states, 2 runs (100 to 125 atoms): 421 to 704 s each on 32 vCPUs (AMD EPYC, Intel Xeon).", "r²SCAN+rVV10 single point on a slab, with a search for lower electronic states, 2 runs (100 to 125 atoms): 530 to 668 s each on 16 vCPUs (AMD EPYC).", "optB88-vdW single point on a slab, with a search for lower electronic states, 2 runs (100 to 125 atoms): 132 to 203 s each on 16 vCPUs (AMD EPYC).", "RPBE single point on a slab, with a search for lower electronic states, 2 runs (100 to 125 atoms): 116 to 162 s each on 16 vCPUs (AMD EPYC).", "rev-vdW-DF2 single point on a slab, with a search for lower electronic states (100 atoms): 77 s on 16 vCPUs (AMD EPYC).", "rev-vdW-DF2 force constants of an adsorbate by finite differences in the DFT code, 5 runs (125 atoms): 1,777 to 2,505 s each on 16 vCPUs (AMD EPYC, Intel Xeon)."]}